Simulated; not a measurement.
{"series": "surface segregation, as the dopant changes (its sublattice: anion sites; crystal: GaAs; face: (001)-β2(2×4); cover: none)", "what_changes": "the dopant", "about": "These values are gathered from the members' own records, and the series may have further members that aren't given here. A pair of members is compared in the methods that have both. The methods disagree on it if two put it in opposite orders, each by more than any stated margin, and it's otherwise too close to tell if one is within that margin. Signs are counted likewise. A percentage is null where the mean size is within the margin. Agreement between methods doesn't show that they're right.", "quantities": [{"quantity": "the segregation energy from a deep layer to the lowest site in the outermost layer of the atoms that it replaces, with any cover left in place, in eV", "methods_and_checks": ["Plane-wave PAW DFT on slabs in the DFT code, with no zero-point terms. The structures were relaxed with r²SCAN+rVV10, and any other method is a single point on those. This sort of step missed our check against measurements. Against 6 measured segregation enthalpies on Si(001) and Ge(001), r²SCAN+rVV10 was off by 0.29 eV on average (53% of their mean size), and too low in 4. On the same structures the error was 0.30 eV (53%) in HSE06-D3(BJ), 0.26 eV (47%) in rev-vdW-DF2, 0.28 eV (51%) in RPBE. Of 9 differences over 0.3 eV between those cases, r²SCAN+rVV10 had the right sign in 8, and was off by 0.39 eV (72%) on average. The references are all one laboratory's, from growth that may not have reached equilibrium, and no compound was checked. RPBE has no dispersion term, so can put a state that dispersion binds, as it does a large adsorbed molecule, far too high. The methods' agreement is therefore also counted without it. "], "members": [{"member": "Bi", "r²SCAN+rVV10": -1.03, "HSE06-D3(BJ)": -0.94, "rev-vdW-DF2": -0.99, "RPBE": -1.08, "ωB97M-V": -0.96}, {"member": "C", "note": "Its own record lists a doubt. The program warned of one of its states in HSE06-D3(BJ).", "r²SCAN+rVV10": 0.32, "HSE06-D3(BJ)": 0.06, "rev-vdW-DF2": 0.6, "RPBE": 0.55}, {"member": "N", "r²SCAN+rVV10": 0.11, "HSE06-D3(BJ)": -0.02, "rev-vdW-DF2": 0.24, "RPBE": 0.26, "ωB97M-V": 0.08}, {"member": "O", "note": "Its own record lists a doubt.", "r²SCAN+rVV10": -0.49, "HSE06-D3(BJ)": -0.7, "rev-vdW-DF2": -0.33, "RPBE": -0.21}, {"member": "P", "r²SCAN+rVV10": 0.29, "HSE06-D3(BJ)": 0.26, "rev-vdW-DF2": 0.32, "RPBE": 0.33, "ωB97M-V": 0.26}, {"member": "S", "note": "Its own record lists a doubt. Its deep reference's carrier is trapped far from the dopant, so the value depends on that depth.", "r²SCAN+rVV10": -0.44, "HSE06-D3(BJ)": -0.58, "rev-vdW-DF2": -0.28, "RPBE": -0.22}, {"member": "Sb", "r²SCAN+rVV10": -0.51, "HSE06-D3(BJ)": -0.44, "rev-vdW-DF2": -0.49, "RPBE": -0.54, "ωB97M-V": -0.46}, {"member": "Se", "note": "Its own record lists a doubt. Its deep reference's carrier is trapped far from the dopant, so the value depends on that depth.", "r²SCAN+rVV10": -0.57, "HSE06-D3(BJ)": -0.66, "rev-vdW-DF2": -0.43, "RPBE": -0.39}, {"member": "Si", "note": "Its own record lists a doubt. The program warned of one of its states in HSE06-D3(BJ).", "r²SCAN+rVV10": -0.2, "HSE06-D3(BJ)": -0.51, "rev-vdW-DF2": 0.06, "RPBE": 0.02}, {"member": "Te", "note": "Its own record lists a doubt. Its deep reference's carrier is trapped far from the dopant, so the value depends on that depth.", "r²SCAN+rVV10": -0.9, "HSE06-D3(BJ)": -0.9, "rev-vdW-DF2": -0.76, "RPBE": -0.75}], "agreement": {"margin": 0.03, "all methods but RPBE": {"on_each_member's_sign": {"agree": 8, "disagree": 1, "too_close_to_tell": 1}, "on_each_pair's_order": {"agree": 39, "disagree": 6}}, "all methods": {"on_each_member's_sign": {"agree": 8, "disagree": 1, "too_close_to_tell": 1}, "on_each_pair's_order": {"agree": 38, "disagree": 6, "too_close_to_tell": 1}}, "HSE06-D3(BJ) against r²SCAN+rVV10": {"on_each_member's_sign": {"agree": 9, "disagree": 0, "too_close_to_tell": 1}, "on_each_pair's_order": {"agree": 40, "disagree": 3, "too_close_to_tell": 2}, "mean_difference": -0.101, "mean_absolute_difference_as_percent_of_the_mean_size": 27.4, "mean_absolute_difference_in_changes_between_members_as_percent_of_their_mean_size": 29.5}, "rev-vdW-DF2 against r²SCAN+rVV10": {"on_each_member's_sign": {"agree": 9, "disagree": 1}, "on_each_pair's_order": {"agree": 42, "disagree": 1, "too_close_to_tell": 2}, "mean_difference": 0.136, "mean_absolute_difference_as_percent_of_the_mean_size": 28.0, "mean_absolute_difference_in_changes_between_members_as_percent_of_their_mean_size": 18.7}, "ωB97M-V against r²SCAN+rVV10": {"on_each_member's_sign": {"agree": 4, "disagree": 0}, "on_each_pair's_order": {"agree": 6, "disagree": 0}, "mean_difference": 0.015, "mean_absolute_difference_as_percent_of_the_mean_size": 9.3, "mean_absolute_difference_in_changes_between_members_as_percent_of_their_mean_size": 8.3}, "RPBE against r²SCAN+rVV10": {"on_each_member's_sign": {"agree": 9, "disagree": 0, "too_close_to_tell": 1}, "on_each_pair's_order": {"agree": 41, "disagree": 1, "too_close_to_tell": 3}, "mean_difference": 0.139, "mean_absolute_difference_as_percent_of_the_mean_size": 31.9, "mean_absolute_difference_in_changes_between_members_as_percent_of_their_mean_size": 23.9}}}, {"quantity": "the segregation energy from a deep layer to the lowest site in the second outermost layer of the atoms that it replaces, with any cover left in place, in eV", "methods_and_checks": ["Plane-wave PAW DFT on slabs in the DFT code, with no zero-point terms. The structures were relaxed with r²SCAN+rVV10, and any other method is a single point on those. This sort of step missed our check against measurements. Against 6 measured segregation enthalpies on Si(001) and Ge(001), r²SCAN+rVV10 was off by 0.29 eV on average (53% of their mean size), and too low in 4. On the same structures the error was 0.30 eV (53%) in HSE06-D3(BJ), 0.26 eV (47%) in rev-vdW-DF2, 0.28 eV (51%) in RPBE. Of 9 differences over 0.3 eV between those cases, r²SCAN+rVV10 had the right sign in 8, and was off by 0.39 eV (72%) on average. The references are all one laboratory's, from growth that may not have reached equilibrium, and no compound was checked. RPBE has no dispersion term, so can put a state that dispersion binds, as it does a large adsorbed molecule, far too high. The methods' agreement is therefore also counted without it. "], "members": [{"member": "Bi", "r²SCAN+rVV10": -1.07, "HSE06-D3(BJ)": -1.02, "rev-vdW-DF2": -0.98, "RPBE": -1.0, "ωB97M-V": -1.04}, {"member": "C", "note": "Its own record lists a doubt. The program warned of one of its states in HSE06-D3(BJ).", "r²SCAN+rVV10": -0.39, "HSE06-D3(BJ)": -0.61, "rev-vdW-DF2": -0.15, "RPBE": -0.26}, {"member": "N", "r²SCAN+rVV10": -0.54, "HSE06-D3(BJ)": -0.57, "rev-vdW-DF2": -0.42, "RPBE": -0.4, "ωB97M-V": -0.6}, {"member": "O", "note": "Its own record lists a doubt.", "r²SCAN+rVV10": -1.25, "HSE06-D3(BJ)": -1.44, "rev-vdW-DF2": -0.82, "RPBE": -0.95}, {"member": "P", "r²SCAN+rVV10": -0.07, "HSE06-D3(BJ)": -0.08, "rev-vdW-DF2": -0.06, "RPBE": -0.06, "ωB97M-V": -0.07}, {"member": "S", "note": "Its own record lists a doubt. Its deep reference's carrier is trapped far from the dopant, so the value depends on that depth.", "r²SCAN+rVV10": -0.96, "HSE06-D3(BJ)": -1.09, "rev-vdW-DF2": -0.59, "RPBE": -0.62}, {"member": "Sb", "r²SCAN+rVV10": -0.57, "HSE06-D3(BJ)": -0.52, "rev-vdW-DF2": -0.51, "RPBE": -0.51, "ωB97M-V": -0.54}, {"member": "Se", "note": "Its own record lists a doubt. Its deep reference's carrier is trapped far from the dopant, so the value depends on that depth.", "r²SCAN+rVV10": -0.98, "HSE06-D3(BJ)": -1.07, "rev-vdW-DF2": -0.65, "RPBE": -0.65}, {"member": "Si", "note": "Its own record lists a doubt. The program warned of one of its states in HSE06-D3(BJ).", "r²SCAN+rVV10": -0.32, "HSE06-D3(BJ)": -0.64, "rev-vdW-DF2": -0.02, "RPBE": -0.05}, {"member": "Te", "note": "Its own record lists a doubt. Its deep reference's carrier is trapped far from the dopant, so the value depends on that depth.", "r²SCAN+rVV10": -0.75, "HSE06-D3(BJ)": -0.75, "rev-vdW-DF2": -0.61, "RPBE": -0.59}], "agreement": {"margin": 0.03, "all methods but RPBE": {"on_each_member's_sign": {"agree": 9, "disagree": 0, "too_close_to_tell": 1}, "on_each_pair's_order": {"agree": 33, "disagree": 9, "too_close_to_tell": 3}}, "all methods": {"on_each_member's_sign": {"agree": 9, "disagree": 0, "too_close_to_tell": 1}, "on_each_pair's_order": {"agree": 33, "disagree": 9, "too_close_to_tell": 3}}, "HSE06-D3(BJ) against r²SCAN+rVV10": {"on_each_member's_sign": {"agree": 10, "disagree": 0}, "on_each_pair's_order": {"agree": 36, "disagree": 6, "too_close_to_tell": 3}, "mean_difference": -0.089, "mean_absolute_difference_as_percent_of_the_mean_size": 15.8, "mean_absolute_difference_in_changes_between_members_as_percent_of_their_mean_size": 32.5}, "rev-vdW-DF2 against r²SCAN+rVV10": {"on_each_member's_sign": {"agree": 9, "disagree": 0, "too_close_to_tell": 1}, "on_each_pair's_order": {"agree": 40, "disagree": 2, "too_close_to_tell": 3}, "mean_difference": 0.209, "mean_absolute_difference_as_percent_of_the_mean_size": 30.3, "mean_absolute_difference_in_changes_between_members_as_percent_of_their_mean_size": 38.5}, "ωB97M-V against r²SCAN+rVV10": {"on_each_member's_sign": {"agree": 4, "disagree": 0}, "on_each_pair's_order": {"agree": 5, "disagree": 0, "too_close_to_tell": 1}, "mean_difference": 0.0, "mean_absolute_difference_as_percent_of_the_mean_size": 5.3, "mean_absolute_difference_in_changes_between_members_as_percent_of_their_mean_size": 9.9}, "RPBE against r²SCAN+rVV10": {"on_each_member's_sign": {"agree": 10, "disagree": 0}, "on_each_pair's_order": {"agree": 40, "disagree": 1, "too_close_to_tell": 4}, "mean_difference": 0.181, "mean_absolute_difference_as_percent_of_the_mean_size": 26.2, "mean_absolute_difference_in_changes_between_members_as_percent_of_their_mean_size": 31.8}}}]}